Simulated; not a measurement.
{"formula": "BaEuAg2", "space_group": "Pmn2_1", "property": "electric field gradients and quadrupole couplings", "method": {"name": "r²SCAN", "program": "dft", "known_error": "In our tests on 74 crystals, none a known magnet or with a U, 83 quadrupole couplings lay typically 10% from the measured ones, but small ones can be far off, and in four salts with nearly degenerate d orbitals Fe's Mössbauer splittings were mostly 1.6 to 3 times too large."}, "notes": ["The gradients are for atoms at rest. Vzz is the tensor's principal value of largest size. A coupling is the size of eQVzz/h, for the isotope's tabulated quadrupole moment Q (Stone, IAEA, INDC(NDS)-0833, 2021). A site's number counts its element's sites in the structure's order.", "Spin–orbit coupling is left out, which can move the gradients at and beside Eu. In our tests it moved some heavy elements' by next to nothing, and Bi's in Bi₂Se₃ by over half.", "We haven't compared a gradient at Eu with measurement, so the known error doesn't cover it.", "The gradients are those of the magnetic state, whose order, uneven filling of the orbitals or slight distortion can give a site a gradient or an asymmetry that the structure's symmetry forbids. Where it makes a site's atoms differ, the largest is given. An NQR line leaves out the hyperfine field of that order, which would split it.", "The remaining notes are on the crystal's structure and ground state.", "r²SCAN puts Eu's filled 4f levels too high, which narrows the gap of a compound of divalent Eu or closes it, and its volume can be 5% too small.", "r²SCAN can choose the wrong magnetic order in a metal."], "caution": "Some of these results are doubtful; see the notes after them.", "structure": {"cell": {"a": 4.842, "b": 8.396, "c": 6.369}, "sites": [["Ba", "2a", 0, 0.0737, 0], ["Eu", "2a", 0, 0.5663, 0.2361], ["Ag", "2a", 0, 0.239, 0.4938], ["Ag", "2a", 0, 0.693, 0.7509]], "relaxed_in": "r²SCAN", "starting_structure": "a calculated one from the Open Quantum Materials Database"}, "values": {"sites": {"Ba": {"Vzz_1e21_V_per_m2": -6.18, "asymmetry": 0.79, "Vzz_axis": "towards a neighbouring Ag", "isotope": "137Ba", "quadrupole_coupling_size_MHz": 35.3, "highest_NQR_line_MHz": 19.4}, "Eu": {"Vzz_1e21_V_per_m2": 6.93, "asymmetry": 0.5, "isotope": "151Eu", "quadrupole_coupling_size_MHz": 151, "highest_NQR_line_MHz": 43.5}, "Ag1": {"Vzz_1e21_V_per_m2": -5.76, "asymmetry": 0.72}, "Ag2": {"Vzz_1e21_V_per_m2": 4.99, "asymmetry": 0.42}}}, "ground_state": {"method": "r²SCAN", "program": "dft", "energy_above_hull_meV_per_atom": 15, "magnetic_order": "ferromagnetic"}, "notes_on_the_results": {"notes": ["At Eu, Ag1 and Ag2, a coarser mesh of k-points may change the gradient by up to a quarter, or by 0.04 × 10²¹ V/m² where it is small."]}, "run_times": {"this_property": ["r²SCAN single point with electric field gradients, 2 runs (8 atoms, spin-polarised): 1.8 min (756 k-points) and 4.1 min (1,512 k-points) on 16 vCPUs (Intel Xeon)."]}}